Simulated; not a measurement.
{"formula": "C6H3B3F9K3", "space_group": "P-1", "property": "surface energy and band edges", "of": {"face": "(0 1 1)", "termination": "F, with F at 0.41 Å, half a plane of K at 0.73 Å, BF at 0.97 Å, H at 1.41 Å and F at 1.79 Å beneath it as cut"}, "method": {"name": "r²SCAN+rVV10 on a slab, with HSE06 for the band edges that are marked so", "program": "dft", "known_error": "In our tests on ten faces, ionisation energies were on average 0.4 eV off in HSE06 and 0.8 in r²SCAN, and up to 1.1 and 1.7 too low (MgO), and seven faces' affinities 0.3 and 0.4 eV off on average, and up to 0.9 and 1.2; the surface energy is untested."}, "notes": ["The cut isn't flat, but goes round some atoms.", "The cut breaks 19.7 K–F (2.57 to 2.97 Å) bonds per nm², for the two new faces together.", "The slab is bare and stoichiometric. A learned potential (PET-OMat) chose its cut and starting positions, from which r²SCAN+rVV10 relaxed it, with its middle held. A reconstruction may have been missed.", "The remaining notes are on the crystal's structure and ground state.", "The gap in r²SCAN+rVV10 is typically 20 to 30% too narrow, by our tests."], "caution": "The crystal's structure or ground state is in some doubt; see the notes after the results.", "values": {"surface_energy_J_per_m2": 0.33, "ionisation_energy_eV": 6.87, "electron_affinity_eV": 1.9, "ionisation_energy_hse06_eV": 7.29, "electron_affinity_hse06_eV": 1.53, "gap_at_face_eV": 4.96, "tensile_surface_stress_averaged_over_directions_N_per_m": 0.2, "outer_atoms_move_out_from_slab_middle_A": {"F": 0.04}}, "structure": {"cell": {"a": 7.207, "b": 8.777, "c": 11.027, "alpha": 68.32, "beta": 75.05, "gamma": 70.95}, "sites": [["K", "2i", 0.0401, 0.2696, 0.227], ["K", "2i", 0.2623, 0.11, 0.5965], ["K", "2i", 0.285, 0.7943, 0.0437], ["B", "2i", 0.1747, 0.2174, 0.923], ["B", "2i", 0.2022, 0.7995, 0.4394], ["B", "2i", 0.4939, 0.2915, 0.2358], ["C", "2i", 0.344, 0.3028, 0.8257], ["C", "2i", 0.3561, 0.4581, 0.8266], ["C", "2i", 0.3609, 0.6985, 0.3463], ["C", "2i", 0.3594, 0.5411, 0.3429], ["C", "2i", 0.4911, 0.2258, 0.7406], ["C", "2i", 0.5023, 0.5389, 0.7445], ["H", "2i", 0.252, 0.5144, 0.8988], ["H", "2i", 0.2442, 0.4812, 0.4091], ["H", "2i", 0.4967, 0.0982, 0.745], ["F", "2i", 0.0005, 0.3412, 0.9554], ["F", "2i", 0.0643, 0.7073, 0.5281], ["F", "2i", 0.0846, 0.9535, 0.3606], ["F", "2i", 0.1144, 0.1203, 0.8676], ["F", "2i", 0.2352, 0.1042, 0.0458], ["F", "2i", 0.2939, 0.8472, 0.5141], ["F", "2i", 0.309, 0.8113, 0.7906], ["F", "2i", 0.3891, 0.186, 0.3438], ["F", "2i", 0.4027, 0.329, 0.1235]], "relaxed_in": "r²SCAN+rVV10", "starting_structure": "a measured one from the Crystallography Open Database", "slab": {"atoms": 144, "thickness_A": 22.3, "surface_cell": {"a": 7.21, "b": 11.28, "gamma": 89.9}}}, "ground_state": {"method": "r²SCAN+rVV10", "program": "dft", "energy_above_hull_meV_per_atom": 89, "magnetic_order": "none"}, "notes_on_the_results": {"notes": ["The remaining notes are on the crystal's structure and ground state.", "Its volume ends 6% smaller than in the measured structure from which it began."]}, "run_times": {"this_property": ["The learned potential PET-OMat, first guess at the structure, which DFT may not use (48 atoms): 24 s on 4 vCPUs (AMD EPYC).", "The learned potential PET-OMat, screening and relaxations of candidate slabs, 4 runs: from 2.9 min (at most 128 atoms, 1 face) to 21 min (at most 200 atoms, 5 faces) on 16 vCPUs (AMD EPYC), summing to 45 min.", "r²SCAN+rVV10 relaxation in a fixed cell, 6 runs (6 k-points, cell with vacuum): from 34 s (96 atoms, 7 steps) to 2.6 min (144 atoms, 6 steps) on 16 vCPUs, summing to 9.2 min.", "r²SCAN+rVV10 single point, 12 runs: from 10 s (48 atoms, 3×3×3 k-mesh) to 2.0 min (144 atoms, 6 k-points, cell with vacuum) on 16 vCPUs, summing to 8.4 min.", "r²SCAN+rVV10 single point with band energies, 5 runs: from 8 s (48 atoms, 12 k-points, bands at 1 k-point) to 2.0 min (144 atoms, 9 k-points, bands at 20 k-points, cell with vacuum) on 16 vCPUs, summing to 5.5 min.", "HSE06 single point with band energies (48 atoms, 12 k-points, bands at 4 k-points): 33 s on 32 vCPUs (Intel Xeon).", "HSE06 single point, 3 runs (96 atoms, 4 k-points, cell with vacuum): 61 s to 3.1 min each on 16 vCPUs, summing to 5.6 min.", "Together these used 20 vCPU-hours.", "These runs were for 3 cuts of its faces together."]}}